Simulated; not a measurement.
{"formula": "BaTi2F10", "space_group": "C2/c", "property": "point defect", "of": {"defect": "F vacancy", "site": ["F", "8f", 0.0814, 0.3607, 0.552]}, "method": {"name": "r²SCAN supercell at one k-point, searched from several starting structures in PBEsol, corrected for its size, and set against HSE06's band edges", "program": "VASP 6.6.1, with our DFT code for the band edges and the permittivity, and pydefect 0.10.1 for the correction", "known_error": "Seven anion vacancies' levels were 0.6 eV from measured ones on average; formation energies were 0.5 eV off for Schottky and Frenkel pairs, nearly all in halides, and a like calculation of neutral oxygen vacancies was 0.8 eV off."}, "notes": ["The remaining notes are on the crystal's structure and ground state.", "The gap of a halide in r²SCAN is typically 25 to 35% too narrow, by our tests."], "caution": "Some of these results are doubtful; see the notes after them.", "structure": {"cell": {"a": 6.016, "b": 14.763, "c": 8.387, "beta": 107.08}, "sites": [["Ba", "4e", 0, 0.0763, 0.25], ["Ti", "8f", 0.1936, 0.343, 0.1061], ["F", "4e", 0, 0.294, 0.25], ["F", "4e", 0, 0.8026, 0.25], ["F", "8f", 0.0814, 0.3607, 0.552], ["F", "8f", 0.1621, 0.208, 0.0757], ["F", "8f", 0.1835, 0.059, 0.9854], ["F", "8f", 0.2258, 0.4294, 0.2674]], "relaxed_in": "r²SCAN", "starting_structure": "a guess, made by putting other elements into another crystal's structure, and relaxing or resizing it with learned potentials"}, "values": {"host_band_gap_eV": 6.2, "stable_charges": [1, 0], "further_charges_may_be_stable": true, "transition_levels": [{"charges": "+1/0", "above_valence_band_eV": 4.35, "below_conduction_band_eV": 1.85, "kind": "electron localised at the defect"}], "formation_energy_with_fermi_level_at_valence_band_top_eV": {"+1": -5.11, "0": -0.76}, "formation_energy_with_fermi_level_in_mid_gap_eV": -2.01, "growth_for_these_energies": {"favours_the_defect": "most", "chemical_potentials_from_elements_at_0_K_eV": {"F": -3.51}, "in_equilibrium_with": ["the phases into which the crystal would decompose, in its place", "solid TiF₄ from the Materials Project", "solid TiF₃ from the Materials Project"]}, "opposite_growth": {"chemical_potentials_from_elements_at_0_K_eV": {"F": -1.09}, "in_equilibrium_with": ["the phases into which the crystal would decompose, in its place", "F₂ gas at 1000 K and 1 bar"], "adds_to_formation_energy_eV": 2.42}, "unpaired_electrons": {"+1": 0, "0": 1}, "capture_of_a_carrier": {"charge_before": 0, "captures": "hole", "zero_phonon_line_eV": 4.35, "relaxation_energy_eV": 1.47, "mean_phonon_energy_meV": 63, "huang_rhys_factor": 23.2, "classical_barrier_to_nonradiative_capture_eV": 1.41, "emission_peak_if_radiative_eV": 2.88, "emission_width_at_300_K_eV": 0.78}}, "ground_state": {"method": "r²SCAN", "program": "our DFT code", "energy_above_hull_meV_per_atom": 32, "magnetic_order": "none"}, "notes_on_the_results": {"notes": ["Its formation energy is below zero at every Fermi level, so either the crystal takes up this defect in bulk, or a competing phase that would limit it isn't listed.", "Charges from +1 to −1 were calculated, in a supercell of 78 atoms whose images lie 10.9 Å apart. There, at one mean-value k-point, away from Γ, VASP relaxed six defect structures with PBEsol, and then, with r²SCAN, the best at each charge that the defect held. A relaxation stops, often at its first step in the second functional, once it is predicted to gain under 4 meV more in the first or 8 meV in the second, and that gain is counted. One that runs out of steps may have up to 50 meV left. The size correction (after Kumagai and Oba) uses a static permittivity of 9.0 to 12.4 by axis. Of three sites it is on the one that is lowest at a charge of +1, by 0.09 and 0.45 eV in PBEsol. Its other charges were started only there, and on another site its levels may differ. Of the six sites that F has, only three were calculated.", "Aligned by the mean electrostatic potential, HSE06's valence-band top lies 1.04 eV below r²SCAN's, and its conduction-band bottom 0.63 eV above r²SCAN's, whose gap is 4.53 eV with the supercell's settings. Unless it is said below, a deep level stays put while those edges move, so its depth changes by that edge's shift.", "At the level (+1/0) the electron is localised on a single Ti (one with 6 F neighbours). Its energy is taken from the orbital that it fills, in the distorted cell with that orbital empty, since r²SCAN would spread it out, and moves with the conduction-band bottom from r²SCAN to HSE06. It isn't known whether the defect can turn negative, since no starting structure put a second electron into the first one's distortion.", "At a charge of +1, one F atom nearby moves 2.8 Å, into the empty site (so that the vacancy is then on that atom's site), and then has 1 Ti at 1.81 Å. At a charge of 0 the defect has the localised electron. 88% of its orbital is on one Ti. The Ti's 6 bonds to F, of 1.81 to 1.96 Å, lengthen by between 0.03 and 0.17 Å.", "These energies put the crystal 32 meV per atom above its competing phases of other formulas, so it is taken as level with them, which narrows the chemical potentials' range or fixes them.", "At a charge of 0 the defect can capture a hole from the valence-band top, which frees 4.35 eV. The atoms then move, by 4.2 amu^½ Å in mass-weighted distance, and give 1.47 eV to phonons, so the emission peaks at 2.88 eV. Of that relaxation, 0.55 eV is the correction for the cell's size, mostly for the ions' polarisation beyond it. The motion and its forces are only those within the cell. By the forces that set off that motion, the phonons' mean energy is 63 meV, and so the Huang–Rhys factor is 23. That makes the band 0.72 eV wide at half its height in the cold, and 0.78 eV at 300 K. The two states' parabolas cross 1.4 eV up, which is the classical barrier to capture without light. Any error in HSE06's gap passes into these energies. Stiff modes rule the phonons' mean energy, so the Huang–Rhys factor is a lower bound. The hole is taken from its band's edge, though by this method it first traps itself in this crystal, by 1.91 eV, which would lower the zero-phonon line by as much. In our tests in GaN, this method's emission peaks were 0.15 to 0.9 eV too low.", "By this method an electron also traps itself in the perfect crystal, by 1.13 eV, so no more than the rest of its depth binds it to the defect.", "F₂ is taken as no richer than at 1000 K and 1 bar, and all else is at 0 K. With the Fermi level less than 5.11 eV above the valence-band top its energy is below zero, so it would form until it had pushed the Fermi level back.", "At a charge of +1 the vacancy has moved from the site that is named to a neighbouring one, which may be of another kind. Only the nearest neighbours are listed, so longer bonds may be left out. HSE06 often makes so wide a gap too narrow, by a few tenths of an eV or, in the widest, by over 2 eV, so levels may lie further from one edge or both than is given, and one just inside the true gap may be missed. The edges' error also passes into the formation energies of charged states, and of those with a shallow or localised carrier."]}, "run_times": {"this_property": ["Our DFT code, r²SCAN single point (26 atoms, 40 k-points): 16 s on 4 vCPUs (Intel Xeon).", "Our DFT code, HSE06 single point with band energies (26 atoms, 20 k-points, bands at 2 k-points): 2.2 min on 16 vCPUs (Intel Xeon).", "Our DFT code, r²SCAN single point with band energies (26 atoms, 60 k-points, bands at 4 k-points): 6 s on 16 vCPUs (AMD EPYC).", "Our DFT code, r²SCAN DFPT Γ-point phonons, permittivity and Born charges with their ground state (26 atoms, 40 k-points, further k-points of its own for the field's response): 66 s on 16 vCPUs (AMD EPYC).", "pydefect, finite-size charge corrections, 11 runs: 1 to 3 s each on 4 vCPUs (AMD EPYC), summing to 22 s.", "Its runs, timed or not, include those on the perfect crystal, and any on an element, but not those behind its hull of competing phases."]}}